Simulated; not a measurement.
{"material": "amorphous B₁O₁.₀₉N₀.₂₇ on Ge", "family": "amorphous insulators on silicon, germanium and other cubic channels", "design": {"channel": "Ge", "host": "B", "guest": null, "share": 0.2, "nitrogen": 0.2}, "what": "one periodic stack of amorphous B₁O₁.₀₉N₀.₂₇ and Ge(001), with two interfaces", "formula": "B70Ge88N22O88", "method": "A stack is periodic, with two abrupt interfaces on Ge(001), and has no native oxide, interlayer, hydrogen or fixed charge. The insulator has just enough extra anions to take the electrons of the faces' cut bonds. The insulator was melted and quenched between the faces by the learned potential PET-MAD, with every mass set to 25 u, under restraints that keep the channel whole, its back bonds free of anions, the anions apart and the film unpolarised. Then r²SCAN relaxed it for up to about eight steps at one k-point, with the channel's inner planes held, and lined up the two sides by the potentials at their atoms. The insulator's edges are medians over 6 cells of the glass alone, which PET-MAD quenched and r²SCAN relaxed. They are from PBE0 with 1/ε∞ of exact exchange, in one snapshot of PET-MAD's zero-point and 300 K vibrations. The channel's edges are HSE06's at r²SCAN's lattice, with the valence edge raised as spin–orbit coupling raises r²SCAN's. The code is our DFT code, but for the channel's lattice and spin–orbit shift and the glass's ε∞, which are VASP's.", "check_against_measurements": {"summary": "This method failed its check, against internal photoemission from one group on 12 channels and photoemission from seven groups on silicon. Between channels, a change in the insulator's conduction edge over the channel's valence edge was 0.68 eV off (root mean square), where 0.5 was allowed and predicting no change gives 0.70. A change of insulator was 0.69 eV off for electrons, against 0.64, and 0.87 for holes, against 0.92. Without silica, both were about twice as far off as predicting no change. Against internal photoemission, the conduction edges of insulators other than silica lay 0.5 eV too low on silicon, on average, and 0.5 eV too high on germanium. Barriers for holes were 0.7 eV too high on average, and Al₂O₃'s and HfO₂'s on silicon 0.9 to 2.3 eV too high. Nine of the alloy channels weren't compared, SiGe among them. The channel's gap, which the barrier for electrons subtracts, is unchecked, as are the density, the permittivity and the bonds.", "properties": {}}, "caveats": ["The potential feels no long-range field, and it sets where the ions near the interface end up, and so the interface's dipole. Melting eight pairs again in r²SCAN moved their mean barriers by up to 0.7 eV, and the standard errors leave that out.", "A stack has a gap if r²SCAN gives it over 0.3 eV at its one k-point. The others are averaged in, and the mean is unsound if they are the majority.", "By our own rule, a cell is partly crystallised if its cations' strongest Bragg peak is over half a perfect crystal's. Glassy ones have 0.15 to 0.4 of it, and some lie between.", "The hybrid's gaps of these glasses can miss those of real films by about 2 eV either way. Silica's is 9.9 eV against a measured 8.9 (Afanas'ev and Stesmans, 2000)."], "this_stack": {"electron_barrier_ev": null, "hole_barrier_ev": null, "r2scan_gap_at_one_k_point_ev": 0.019}, "mean_of_all_stacks": {"electron_barrier_ev": null, "hole_barrier_ev": null, "percent_with_a_gap": 10.0}, "partly_crystallised": false, "strongest_bragg_peak_of_the_cations": 0.166, "mean_atom_of_the_channel_faces": {"bonds_to_insulator_anions": 1.75, "bonds_to_insulator_cations": 0.062, "bonds_along_the_face": 0.125, "share_with_under_four_bonds": 0.125}, "largest_force_left_ev_angstrom": 1.35, "quench_ps": 14.1, "structure_from_learned_potential": {"lattice_angstrom": [[11.361, 0.0, 0.0], [0.0, 11.361, 0.0], [0.0, 0.0, 35.235]], "sites_fractional": [["Ge", 0.0197, 0.0131, 0.3947], ["Ge", 0.2232, 0.224, 0.3989], ["Ge", 0.0348, 0.4767, 0.4072], ["Ge", 0.2359, 0.7572, 0.4117], ["Ge", 0.4747, 0.9565, 0.3926], ["Ge", 0.7236, 0.2366, 0.4045], ["Ge", 0.5179, 0.5366, 0.407], ["Ge", 0.7474, 0.7292, 0.4066], ["Ge", 0.1291, 0.3664, 0.3571], ["Ge", 0.3767, 0.1222, 0.3603], ["Ge", 0.1342, 0.8672, 0.3598], ["Ge", 0.3653, 0.6361, 0.3673], ["Ge", 0.6211, 0.386, 0.3662], ["Ge", 0.8687, 0.1306, 0.3626], ["Ge", 0.6393, 0.8594, 0.3613], ["Ge", 0.8963, 0.6186, 0.3691], ["Ge", 0.9937, 0.248, 0.3208], ["Ge", 0.25, 0.0006, 0.3208], ["Ge", 0.9992, 0.7484, 0.3233], ["Ge", 0.2568, 0.5034, 0.3234], ["Ge", 0.5031, 0.2558, 0.3238], ["Ge", 0.7508, 0.0005, 0.3227], ["Ge", 0.4971, 0.7449, 0.3231], ["Ge", 0.7577, 0.5021, 0.326], ["Ge", 0.125, 0.125, 0.2821], ["Ge", 0.375, 0.375, 0.2821], ["Ge", 0.125, 0.625, 0.2821], ["Ge", 0.375, 0.875, 0.2821], ["Ge", 0.625, 0.125, 0.2821], ["Ge", 0.875, 0.375, 0.2821], ["Ge", 0.625, 0.625, 0.2821], ["Ge", 0.875, 0.875, 0.2821], ["Ge", 0.0, 0.0, 0.2418], ["Ge", 0.25, 0.25, 0.2418], ["Ge", 0.0, 0.5, 0.2418], ["Ge", 0.25, 0.75, 0.2418], ["Ge", 0.5, 0.0, 0.2418], ["Ge", 0.75, 0.25, 0.2418], ["Ge", 0.5, 0.5, 0.2418], ["Ge", 0.75, 0.75, 0.2418], ["Ge", 0.125, 0.375, 0.2015], ["Ge", 0.375, 0.125, 0.2015], ["Ge", 0.125, 0.875, 0.2015], ["Ge", 0.375, 0.625, 0.2015], ["Ge", 0.625, 0.375, 0.2015], ["Ge", 0.875, 0.125, 0.2015], ["Ge", 0.625, 0.875, 0.2015], ["Ge", 0.875, 0.625, 0.2015], ["Ge", 0.0, 0.25, 0.1612], ["Ge", 0.25, 0.0, 0.1612], ["Ge", 0.0, 0.75, 0.1612], ["Ge", 0.25, 0.5, 0.1612], ["Ge", 0.5, 0.25, 0.1612], ["Ge", 0.75, 0.0, 0.1612], ["Ge", 0.5, 0.75, 0.1612], ["Ge", 0.75, 0.5, 0.1612], ["Ge", 0.125, 0.125, 0.1209], ["Ge", 0.375, 0.375, 0.1209], ["Ge", 0.125, 0.625, 0.1209], ["Ge", 0.375, 0.875, 0.1209], ["Ge", 0.625, 0.125, 0.1209], ["Ge", 0.875, 0.375, 0.1209], ["Ge", 0.625, 0.625, 0.1209], ["Ge", 0.875, 0.875, 0.1209], ["Ge", 0.9952, 0.0035, 0.0788], ["Ge", 0.2474, 0.2511, 0.0794], ["Ge", 0.9976, 0.5023, 0.0812], ["Ge", 0.2435, 0.7562, 0.0823], ["Ge", 0.5062, 0.9984, 0.081], ["Ge", 0.7436, 0.2548, 0.0824], ["Ge", 0.5054, 0.4969, 0.08], ["Ge", 0.749, 0.7535, 0.0764], ["Ge", 0.115, 0.3753, 0.0401], ["Ge", 0.3824, 0.1259, 0.043], ["Ge", 0.1195, 0.8749, 0.0396], ["Ge", 0.3783, 0.6345, 0.0469], ["Ge", 0.616, 0.3595, 0.0377], ["Ge", 0.8665, 0.1369, 0.0416], ["Ge", 0.6329, 0.8946, 0.0343], ["Ge", 0.8736, 0.6156, 0.037], ["Ge", 0.9547, 0.2881, 0.0004], ["Ge", 0.276, 0.9803, 0.0059], ["Ge", 0.023, 0.7249, 0.9983], ["Ge", 0.2442, 0.5183, 0.0094], ["Ge", 0.5149, 0.1928, 0.9911], ["Ge", 0.7135, 0.0795, 0.9951], ["Ge", 0.4745, 0.7763, 0.0048], ["Ge", 0.7855, 0.4425, 0.0024], ["N", 0.0095, 0.2339, 0.8061], ["O", 0.0963, 0.1534, 0.5717], ["B", 0.465, 0.9842, 0.6061], ["O", 0.6083, 0.8442, 0.8567], ["B", 0.0932, 0.8514, 0.8788], ["B", 0.9241, 0.6011, 0.5098], ["O", 0.9218, 0.4254, 0.8147], ["N", 0.6329, 0.6198, 0.9128], ["B", 0.4196, 0.9451, 0.5413], ["O", 0.173, 0.8356, 0.8494], ["B", 0.2379, 0.3822, 0.8217], ["N", 0.1923, 0.2307, 0.6272], ["O", 0.5006, 0.7966, 0.9121], ["B", 0.7342, 0.5599, 0.6867], ["O", 0.7827, 0.487, 0.7693], ["O", 0.4974, 0.1083, 0.6995], ["O", 0.1082, 0.7412, 0.6553], ["B", 0.9922, 0.6619, 0.7769], ["B", 0.5348, 0.2292, 0.8222], ["B", 0.7261, 0.5763, 0.9385], ["B", 0.5453, 0.6501, 0.6695], ["B", 0.9433, 0.4855, 0.6247], ["N", 0.4674, 0.5226, 0.5199], ["O", 0.9893, 0.9994, 0.9604], ["O", 0.1127, 0.375, 0.93], ["B", 0.8359, 0.5208, 0.5652], ["B", 0.4274, 0.542, 0.5526], ["O", 0.334, 0.0602, 0.9139], ["B", 0.0965, 0.0404, 0.5604], ["O", 0.3892, 0.5676, 0.5867], ["O", 0.3204, 0.3822, 0.9179], ["O", 0.4588, 0.9112, 0.5776], ["O", 0.5312, 0.1764, 0.8568], ["N", 0.1481, 0.6276, 0.9819], ["B", 0.2227, 0.8841, 0.5333], ["B", 0.7371, 0.5066, 0.5058], ["B", 0.7931, 0.0996, 0.9103], ["B", 0.0784, 0.0642, 0.7559], ["B", 0.077, 0.6248, 0.6567], ["O", 0.4662, 0.0401, 0.5252], ["O", 0.7984, 0.7891, 0.4507], ["B", 0.4497, 0.1309, 0.6641], ["B", 0.1266, 0.1878, 0.8067], ["B", 0.5421, 0.1215, 0.4505], ["O", 0.9707, 0.1188, 0.7507], ["N", 0.9883, 0.8025, 0.8612], ["B", 0.0126, 0.3501, 0.8214], ["O", 0.9459, 0.869, 0.6697], ["O", 0.2243, 0.3184, 0.5643], ["B", 0.0222, 0.9036, 0.9414], ["B", 0.868, 0.829, 0.8672], ["O", 0.1364, 0.9419, 0.6642], ["B", 0.0338, 0.7866, 0.5029], ["B", 0.4366, 0.4342, 0.8035], ["O", 0.1033, 0.1174, 0.49], ["O", 0.7363, 0.4938, 0.5446], ["B", 0.2691, 0.3057, 0.5267], ["O", 0.1546, 0.0923, 0.785], ["O", 0.804, 0.8817, 0.839], ["O", 0.627, 0.6419, 0.4214], ["O", 0.6448, 0.4803, 0.4831], ["O", 0.3554, 0.8593, 0.9857], ["B", 0.1078, 0.1802, 0.6525], ["B", 0.7783, 0.6068, 0.7771], ["O", 0.3183, 0.4564, 0.809], ["B", 0.2863, 0.2856, 0.6502], ["B", 0.4449, 0.1542, 0.5104], ["O", 0.7624, 0.8508, 0.7064], ["O", 0.6492, 0.9863, 0.8094], ["O", 0.575, 0.754, 0.6862], ["B", 0.1685, 0.606, 0.944], ["O", 0.9028, 0.0905, 0.4994], ["O", 0.2625, 0.2998, 0.441], ["B", 0.708, 0.2518, 0.6714], ["N", 0.7923, 0.0952, 0.9515], ["O", 0.1695, 0.415, 0.7262], ["B", 0.8907, 0.3111, 0.4502], ["B", 0.8715, 0.7471, 0.9329], ["O", 0.6646, 0.6485, 0.7796], ["O", 0.114, 0.9824, 0.73], ["O", 0.1986, 0.9752, 0.558], ["N", 0.1253, 0.1097, 0.4206], ["O", 0.9222, 0.9352, 0.4255], ["B", 0.0902, 0.2566, 0.9335], ["O", 0.149, 0.1363, 0.6866], ["N", 0.9491, 0.8786, 0.4926], ["O", 0.784, 0.2569, 0.4503], ["O", 0.8022, 0.2768, 0.6495], ["O", 0.6148, 0.3291, 0.6699], ["N", 0.041, 0.5765, 0.7548], ["O", 0.9766, 0.2762, 0.4752], ["O", 0.8226, 0.6443, 0.9465], ["B", 0.4446, 0.5499, 0.6211], ["B", 0.1325, 0.0191, 0.6938], ["O", 0.2674, 0.3977, 0.6633], ["B", 0.5792, 0.4345, 0.6573], ["B", 0.9469, 0.9846, 0.5145], ["B", 0.1659, 0.0831, 0.4591], ["O", 0.837, 0.579, 0.6939], ["B", 0.6233, 0.5951, 0.8747], ["O", 0.3466, 0.4296, 0.9836], ["B", 0.2107, 0.4375, 0.9178], ["B", 0.941, 0.2137, 0.7728], ["O", 0.4822, 0.3353, 0.8185], ["O", 0.1056, 0.9065, 0.9128], ["O", 0.1332, 0.4719, 0.4465], ["B", 0.9211, 0.2785, 0.6464], ["B", 0.6825, 0.8023, 0.6812], ["O", 0.4505, 0.6424, 0.6459], ["B", 0.1753, 0.2356, 0.5867], ["O", 0.1653, 0.1783, 0.9161], ["O", 0.0666, 0.7438, 0.7955], ["B", 0.6091, 0.1035, 0.7127], ["O", 0.9778, 0.3845, 0.6425], ["O", 0.4996, 0.5175, 0.7844], ["O", 0.7173, 0.4726, 0.9569], ["N", 0.6185, 0.5453, 0.6748], ["O", 0.7103, 0.1143, 0.8827], ["B", 0.2034, 0.3841, 0.4627], ["N", 0.3504, 0.8801, 0.4183], ["O", 0.4621, 0.4933, 0.4517], ["N", 0.1255, 0.3744, 0.8388], ["N", 0.4677, 0.0537, 0.6339], ["O", 0.4686, 0.0199, 0.4441], ["B", 0.6231, 0.0664, 0.782], ["N", 0.2042, 0.2635, 0.8282], ["N", 0.9726, 0.7885, 0.9528], ["O", 0.4991, 0.4454, 0.6284], ["O", 0.0056, 0.6728, 0.4936], ["O", 0.3855, 0.2322, 0.6613], ["O", 0.5835, 0.1777, 0.791], ["B", 0.5924, 0.0973, 0.8779], ["B", 0.8338, 0.8428, 0.6738], ["B", 0.6875, 0.9039, 0.8343], ["O", 0.3396, 0.8688, 0.5249], ["O", 0.1422, 0.8096, 0.5176], ["O", 0.5326, 0.1828, 0.4819], ["O", 0.925, 0.584, 0.5483], ["B", 0.5527, 0.7054, 0.9303], ["O", 0.5381, 0.6884, 0.9685], ["B", 0.5242, 0.4972, 0.4856], ["B", 0.5464, 0.881, 0.8876], ["B", 0.9899, 0.1645, 0.4884], ["O", 0.8714, 0.6769, 0.7837], ["N", 0.1234, 0.5514, 0.6856], ["B", 0.8885, 0.868, 0.4555], ["O", 0.8591, 0.297, 0.7628], ["N", 0.3577, 0.2276, 0.5198], ["O", 0.8387, 0.5473, 0.4882], ["O", 0.4687, 0.2884, 0.9536], ["O", 0.2184, 0.0733, 0.9707], ["B", 0.1011, 0.5242, 0.7268], ["B", 0.446, 0.0404, 0.9258], ["B", 0.0626, 0.8465, 0.6629], ["O", 0.749, 0.8024, 0.6475], ["N", 0.5309, 0.0013, 0.8969], ["B", 0.0727, 0.7892, 0.8298], ["O", 0.2139, 0.3827, 0.5009], ["O", 0.8461, 0.4805, 0.6011], ["B", 0.3784, 0.368, 0.9514], ["B", 0.1918, 0.4463, 0.6886], ["O", 0.8204, 0.8061, 0.9029], ["O", 0.2665, 0.0204, 0.4672], ["O", 0.9929, 0.9857, 0.5502], ["O", 0.6111, 0.1344, 0.4189], ["B", 0.9318, 0.1022, 0.9445], ["B", 0.2385, 0.1007, 0.9335], ["B", 0.3514, 0.969, 0.4463], ["N", 0.6102, 0.5672, 0.8403], ["O", 0.7021, 0.1549, 0.6937], ["B", 0.8563, 0.4037, 0.7821], ["O", 0.9872, 0.1789, 0.6476], ["O", 0.0044, 0.587, 0.628], ["N", 0.9907, 0.2186, 0.9556], ["N", 0.2017, 0.5619, 0.9119], ["O", 0.911, 0.3898, 0.4218], ["B", 0.591, 0.5775, 0.801], ["O", 0.4849, 0.0581, 0.9622], ["O", 0.6341, 0.0403, 0.7449], ["O", 0.9113, 0.0967, 0.9028]]}, "structure_after_r2scan": {"lattice_angstrom": [[11.361, 0.0, 0.0], [0.0, 11.361, 0.0], [0.0, 0.0, 35.235]], "sites_fractional": [["Ge", 0.0183, 0.0112, 0.3951], ["Ge", 0.2207, 0.2236, 0.4003], ["Ge", 0.0283, 0.4727, 0.4064], ["Ge", 0.2392, 0.7563, 0.414], ["Ge", 0.4724, 0.9578, 0.3934], ["Ge", 0.7206, 0.2387, 0.4038], ["Ge", 0.522, 0.5347, 0.4029], ["Ge", 0.746, 0.7313, 0.4065], ["Ge", 0.1295, 0.3657, 0.3573], ["Ge", 0.3756, 0.1232, 0.3615], ["Ge", 0.1353, 0.8665, 0.3607], ["Ge", 0.3643, 0.6377, 0.3669], ["Ge", 0.6253, 0.3866, 0.3636], ["Ge", 0.8667, 0.129, 0.3632], ["Ge", 0.6379, 0.8626, 0.3619], ["Ge", 0.8959, 0.6212, 0.3695], ["Ge", 0.9931, 0.2469, 0.3212], ["Ge", 0.2493, 0.0005, 0.3214], ["Ge", 0.0009, 0.7501, 0.3232], ["Ge", 0.2573, 0.5036, 0.323], ["Ge", 0.5022, 0.2544, 0.3234], ["Ge", 0.7502, 0.0002, 0.3224], ["Ge", 0.4972, 0.7455, 0.3232], ["Ge", 0.7606, 0.5044, 0.3251], ["Ge", 0.125, 0.125, 0.2821], ["Ge", 0.375, 0.375, 0.2821], ["Ge", 0.125, 0.625, 0.2821], ["Ge", 0.375, 0.875, 0.2821], ["Ge", 0.625, 0.125, 0.2821], ["Ge", 0.875, 0.375, 0.2821], ["Ge", 0.625, 0.625, 0.2821], ["Ge", 0.875, 0.875, 0.2821], ["Ge", 0.0, 0.0, 0.2418], ["Ge", 0.25, 0.25, 0.2418], ["Ge", 0.0, 0.5, 0.2418], ["Ge", 0.25, 0.75, 0.2418], ["Ge", 0.5, 0.0, 0.2418], ["Ge", 0.75, 0.25, 0.2418], ["Ge", 0.5, 0.5, 0.2418], ["Ge", 0.75, 0.75, 0.2418], ["Ge", 0.125, 0.375, 0.2015], ["Ge", 0.375, 0.125, 0.2015], ["Ge", 0.125, 0.875, 0.2015], ["Ge", 0.375, 0.625, 0.2015], ["Ge", 0.625, 0.375, 0.2015], ["Ge", 0.875, 0.125, 0.2015], ["Ge", 0.625, 0.875, 0.2015], ["Ge", 0.875, 0.625, 0.2015], ["Ge", 0.0, 0.25, 0.1612], ["Ge", 0.25, 0.0, 0.1612], ["Ge", 0.0, 0.75, 0.1612], ["Ge", 0.25, 0.5, 0.1612], ["Ge", 0.5, 0.25, 0.1612], ["Ge", 0.75, 0.0, 0.1612], ["Ge", 0.5, 0.75, 0.1612], ["Ge", 0.75, 0.5, 0.1612], ["Ge", 0.125, 0.125, 0.1209], ["Ge", 0.375, 0.375, 0.1209], ["Ge", 0.125, 0.625, 0.1209], ["Ge", 0.375, 0.875, 0.1209], ["Ge", 0.625, 0.125, 0.1209], ["Ge", 0.875, 0.375, 0.1209], ["Ge", 0.625, 0.625, 0.1209], ["Ge", 0.875, 0.875, 0.1209], ["Ge", 0.9958, 0.0009, 0.0787], ["Ge", 0.2434, 0.2541, 0.0806], ["Ge", 0.9956, 0.5024, 0.0811], ["Ge", 0.2432, 0.7546, 0.0827], ["Ge", 0.506, 0.0023, 0.0806], ["Ge", 0.7459, 0.2495, 0.0814], ["Ge", 0.5029, 0.4955, 0.0793], ["Ge", 0.7507, 0.7516, 0.0769], ["Ge", 0.1095, 0.3725, 0.0401], ["Ge", 0.3731, 0.1271, 0.0441], ["Ge", 0.1148, 0.8662, 0.039], ["Ge", 0.3693, 0.6279, 0.0458], ["Ge", 0.624, 0.3626, 0.0364], ["Ge", 0.8685, 0.1325, 0.0393], ["Ge", 0.6257, 0.884, 0.0352], ["Ge", 0.8705, 0.6139, 0.0361], ["Ge", 0.9569, 0.2833, 0.9981], ["Ge", 0.2729, 0.9742, 0.0091], ["Ge", 0.0174, 0.7195, 0.9965], ["Ge", 0.2295, 0.5184, 0.008], ["Ge", 0.4878, 0.234, 0.9954], ["Ge", 0.7349, 0.0382, 0.9914], ["Ge", 0.4694, 0.7686, 0.0054], ["Ge", 0.7883, 0.443, 0.9996], ["N", 0.0745, 0.2602, 0.8182], ["O", 0.0838, 0.1517, 0.5769], ["B", 0.4573, 0.0061, 0.612], ["O", 0.6227, 0.8593, 0.8636], ["B", 0.1033, 0.8458, 0.8751], ["B", 0.9366, 0.5945, 0.5039], ["O", 0.9835, 0.4489, 0.827], ["N", 0.6347, 0.6323, 0.9126], ["B", 0.4094, 0.9609, 0.5456], ["O", 0.191, 0.83, 0.8481], ["B", 0.2927, 0.402, 0.8349], ["N", 0.2119, 0.2112, 0.6286], ["O", 0.5225, 0.8208, 0.921], ["B", 0.7399, 0.5121, 0.6834], ["O", 0.8262, 0.4957, 0.7854], ["O", 0.5164, 0.1268, 0.7059], ["O", 0.0456, 0.7356, 0.6538], ["B", 0.0295, 0.6633, 0.7708], ["B", 0.5653, 0.245, 0.8271], ["B", 0.7277, 0.5773, 0.9359], ["B", 0.5596, 0.6101, 0.659], ["B", 0.9637, 0.4522, 0.617], ["N", 0.486, 0.4918, 0.5136], ["O", 0.0079, 0.9893, 0.9606], ["O", 0.1053, 0.3668, 0.9228], ["B", 0.8606, 0.4852, 0.556], ["B", 0.4365, 0.5035, 0.5453], ["O", 0.3724, 0.0756, 0.9274], ["B", 0.0837, 0.041, 0.5634], ["O", 0.3901, 0.5234, 0.5787], ["O", 0.315, 0.4022, 0.9121], ["O", 0.443, 0.9367, 0.5826], ["O", 0.5602, 0.192, 0.862], ["N", 0.1365, 0.6193, 0.979], ["B", 0.2163, 0.8905, 0.5357], ["B", 0.7555, 0.4897, 0.4973], ["B", 0.8205, 0.0908, 0.9082], ["B", 0.1387, 0.0863, 0.7674], ["B", 0.0627, 0.6173, 0.6515], ["O", 0.4589, 0.0517, 0.5269], ["O", 0.7941, 0.7892, 0.4513], ["B", 0.459, 0.1454, 0.6719], ["B", 0.1903, 0.2119, 0.8186], ["B", 0.5332, 0.1298, 0.4506], ["O", 0.0312, 0.142, 0.7633], ["N", 0.0021, 0.8042, 0.8535], ["B", 0.0722, 0.3738, 0.8355], ["O", 0.9391, 0.8711, 0.6921], ["O", 0.211, 0.3126, 0.5661], ["B", 0.0309, 0.8937, 0.9394], ["B", 0.8806, 0.8219, 0.8604], ["O", 0.1429, 0.8918, 0.6851], ["B", 0.0321, 0.7911, 0.5028], ["B", 0.4788, 0.4528, 0.808], ["O", 0.0998, 0.1159, 0.4907], ["O", 0.761, 0.4592, 0.5349], ["B", 0.2526, 0.307, 0.5287], ["O", 0.2194, 0.1212, 0.7949], ["O", 0.8087, 0.8735, 0.834], ["O", 0.6226, 0.6452, 0.4186], ["O", 0.6622, 0.4677, 0.4744], ["O", 0.3657, 0.8694, 0.9861], ["B", 0.1378, 0.1499, 0.6558], ["B", 0.8163, 0.6132, 0.7765], ["O", 0.3616, 0.4767, 0.817], ["B", 0.2989, 0.2842, 0.6488], ["B", 0.4362, 0.1618, 0.511], ["O", 0.7248, 0.8576, 0.7038], ["O", 0.6484, 0.9932, 0.8137], ["O", 0.583, 0.7149, 0.6762], ["B", 0.1474, 0.597, 0.94], ["O", 0.8985, 0.0916, 0.4997], ["O", 0.2515, 0.2997, 0.4433], ["B", 0.7308, 0.2233, 0.666], ["N", 0.8086, 0.0843, 0.9497], ["O", 0.2169, 0.4314, 0.7165], ["B", 0.8885, 0.3049, 0.4486], ["B", 0.8827, 0.7358, 0.9272], ["O", 0.7028, 0.6528, 0.7741], ["O", 0.1648, 0.9949, 0.7439], ["O", 0.1876, 0.9791, 0.5607], ["N", 0.1238, 0.107, 0.4213], ["O", 0.9232, 0.9271, 0.425], ["B", 0.1031, 0.2524, 0.9321], ["O", 0.1878, 0.0938, 0.6858], ["N", 0.9446, 0.8803, 0.4933], ["O", 0.7815, 0.2522, 0.4499], ["O", 0.8303, 0.2464, 0.6463], ["O", 0.6338, 0.2895, 0.6564], ["N", 0.0754, 0.5733, 0.7488], ["O", 0.9748, 0.2737, 0.4737], ["O", 0.8352, 0.6303, 0.9395], ["B", 0.4521, 0.508, 0.6122], ["B", 0.1606, 0.9935, 0.7053], ["O", 0.2762, 0.4046, 0.6493], ["B", 0.5948, 0.3959, 0.6461], ["B", 0.9404, 0.9856, 0.5154], ["B", 0.164, 0.083, 0.4601], ["O", 0.8351, 0.5156, 0.6991], ["B", 0.6379, 0.6248, 0.8733], ["O", 0.325, 0.4325, 0.9804], ["B", 0.194, 0.434, 0.9009], ["B", 0.0009, 0.2345, 0.7863], ["O", 0.5282, 0.3578, 0.8246], ["O", 0.1104, 0.8952, 0.9101], ["O", 0.1197, 0.4704, 0.4475], ["B", 0.9494, 0.2517, 0.646], ["B", 0.6861, 0.7722, 0.6786], ["O", 0.4637, 0.6025, 0.6357], ["B", 0.1719, 0.2276, 0.5902], ["O", 0.193, 0.1795, 0.9188], ["O", 0.1053, 0.733, 0.7923], ["B", 0.6297, 0.1063, 0.7158], ["O", 0.0024, 0.3575, 0.6375], ["O", 0.5361, 0.5282, 0.7844], ["O", 0.7086, 0.479, 0.9566], ["N", 0.6329, 0.506, 0.6642], ["O", 0.7431, 0.1137, 0.8799], ["B", 0.1897, 0.3832, 0.4641], ["N", 0.3516, 0.8807, 0.42], ["O", 0.4742, 0.4716, 0.4458], ["N", 0.1829, 0.3969, 0.8571], ["N", 0.4716, 0.0681, 0.6412], ["O", 0.4677, 0.0234, 0.4452], ["B", 0.6362, 0.0762, 0.786], ["N", 0.2672, 0.284, 0.8424], ["N", 0.9734, 0.7832, 0.9505], ["O", 0.5112, 0.4053, 0.618], ["O", 0.0104, 0.6786, 0.4904], ["O", 0.3878, 0.2443, 0.6705], ["O", 0.6019, 0.1891, 0.7951], ["B", 0.6224, 0.1104, 0.8811], ["B", 0.8304, 0.8336, 0.6845], ["B", 0.694, 0.9085, 0.8362], ["O", 0.3347, 0.8807, 0.5286], ["O", 0.1395, 0.8162, 0.5183], ["O", 0.5185, 0.1931, 0.4817], ["O", 0.9428, 0.5613, 0.5411], ["B", 0.5585, 0.713, 0.933], ["O", 0.531, 0.6788, 0.9693], ["B", 0.5409, 0.4747, 0.479], ["B", 0.5699, 0.9006, 0.8954], ["B", 0.9864, 0.1629, 0.4883], ["O", 0.9097, 0.6868, 0.7724], ["N", 0.1363, 0.5567, 0.6776], ["B", 0.8862, 0.8661, 0.4561], ["O", 0.9115, 0.3111, 0.7787], ["N", 0.3454, 0.2336, 0.5204], ["O", 0.8523, 0.5446, 0.4806], ["O", 0.4466, 0.298, 0.9518], ["O", 0.2215, 0.0713, 0.974], ["B", 0.1365, 0.5298, 0.7186], ["B", 0.4879, 0.0666, 0.9347], ["B", 0.0443, 0.8296, 0.6772], ["O", 0.7877, 0.7545, 0.6566], ["N", 0.5649, 0.0224, 0.9051], ["B", 0.0967, 0.7846, 0.8261], ["O", 0.1972, 0.3824, 0.5027], ["O", 0.8769, 0.433, 0.59], ["B", 0.3585, 0.3821, 0.9466], ["B", 0.215, 0.4573, 0.6777], ["O", 0.8383, 0.7947, 0.8964], ["O", 0.2664, 0.0236, 0.468], ["O", 0.9816, 0.9872, 0.5516], ["O", 0.6007, 0.146, 0.4189], ["B", 0.9543, 0.0918, 0.9447], ["B", 0.262, 0.1072, 0.9398], ["B", 0.3511, 0.971, 0.4474], ["N", 0.6411, 0.6038, 0.8382], ["O", 0.7238, 0.14, 0.6933], ["B", 0.9084, 0.4192, 0.7967], ["O", 0.0167, 0.1558, 0.6546], ["O", 0.0063, 0.5625, 0.6217], ["N", 0.008, 0.2083, 0.9561], ["N", 0.1708, 0.5648, 0.9065], ["O", 0.9078, 0.3779, 0.4184], ["B", 0.6268, 0.5953, 0.7986], ["O", 0.5424, 0.1008, 0.9699], ["O", 0.656, 0.0514, 0.7493], ["O", 0.9383, 0.0848, 0.9028]]}, "definitions": "The barrier for holes is the channel's valence edge less the insulator's, and that for electrons is the insulator's conduction edge less the channel's. By our own rule, the glass's valence edge passes over one filled level for every 20 anions, which in oxides usually puts it 0.2 to 0.7 eV under the highest, and with nitrogen can put it further. Its conduction edge passes over up to as many empty levels that are spread over fewer than ten atoms.", "notes_on_the_results": {"why_null": "Most of this design's stacks have no gap, so charge can cross their interfaces and pin the line-up. The mean barriers are left null, as are those of each stack with no gap."}, "run_times": ["r²SCAN and HSE06 on the channel's crystal in our DFT code (8 atoms): 44 s on 16 vCPUs (Intel Xeon).", "melt, quench and vibrations of the glass with PET-MAD, 6 runs (137 atoms): 1,628 to 3,449 s each on 4 vCPUs (AMD EPYC, Intel Xeon).", "r²SCAN relaxation of the glass in our DFT code, 6 runs (137 atoms): 357 to 791 s each on 16 vCPUs (AMD EPYC, Intel Xeon).", "levels of the glass in our DFT code, once with HSE06 and twice with dielectric-dependent PBE0, 6 runs (137 atoms): 206 to 301 s each on 16 vCPUs (AMD EPYC).", "melt and quench of the insulator on the channel with PET-MAD, 10 runs (268 atoms): 1,277 to 1,952 s each on 16 vCPUs (AMD EPYC).", "r²SCAN relaxation of the stack in our DFT code, 10 runs (268 atoms): 380 to 915 s each on 16 vCPUs (AMD EPYC, Intel Xeon)."]}